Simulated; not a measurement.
{"formula": "Sc3RuC4", "space_group": "Immm", "property": "phonon spectrum", "method": {"name": "harmonic phonons by finite displacements in r²SCAN", "program": "Our DFT code for the forces and phonopy 4.13 for the interpolation, with our own scripts for the force constants and sums", "known_error": "In our tests of r²SCAN, 11 of 136 crystals with a measured structure had an imaginary mode, and in 7 crystals whose lowest mode was at 20i to 73i cm⁻¹, VASP's lay within 9 cm⁻¹ of it."}, "notes": ["The force constants are from frozen waves at 12 distinct wavevectors, on a superlattice that is at least 11 Å across.", "The electrons are smeared by 0.15 eV, which weakens any anomaly that comes from the Fermi surface.", "The zone's boundary is listed only where a wave doubles the cell.", "In a metal an imaginary mode can depend on the functional: in our test on a compound without moments, one of about 70i cm⁻¹ in r²SCAN was a real 75 in PBEsol.", "The k-points can move a metal's low modes far: in our tests a denser mesh raised one by half in one metal, and made a large imaginary one real in another.", "The dispersion's lines are in the reciprocal axes of the conventional cell, and run from Γ up to the wave that doubles the primitive cell. A point with * is interpolated, which is least sure for the lowest branches, and can make a real mode imaginary.", "A negative frequency is an imaginary one.", "Wavevectors q are in the reciprocal axes of the conventional cell."], "caution": "Some of these results are doubtful; see the notes after them.", "values": {"has_imaginary_modes": true, "most_imaginary_frequency_cm-1": -137, "most_imaginary_at": "q = (1/2, 0, 1/2)", "highest_frequency_cm-1": 1145, "optical_frequencies_at_gamma_cm-1": [188, 199, 208, 226, 237, 286, 295, 300, 300, 364, 405, 422, 447, 461, 498, 511, 521, 606, 650, 1107, 1145], "frequencies_at_zone_boundary_cm-1": {"q = (1/2, 0, 1/2)": [-137, 199, 201, 238, 247, 250, 260, 266, 274, 286, 315, 331, 431, 442, 461, 468, 471, 477, 501, 521, 584, 651, 1056, 1074], "q = (0, 0, 1)": [103, 107, 150, 151, 184, 208, 208, 227, 245, 295, 302, 306, 356, 415, 434, 441, 453, 513, 515, 522, 582, 667, 1103, 1118], "q = (1/2, 1/2, 0)": [127, 198, 202, 206, 210, 241, 244, 258, 286, 307, 308, 309, 418, 436, 449, 454, 467, 468, 514, 522, 621, 644, 1044, 1061], "q = (0, 1/2, 1/2)": [155, 167, 183, 198, 209, 213, 218, 226, 248, 281, 302, 315, 399, 405, 478, 483, 489, 491, 501, 510, 643, 647, 1077, 1077]}, "dispersion_cm-1": {"(ζ, 0, 0)": {"ζ = 0": [0, 0, 0, 188, 199, 208, 226, 237, 286, 295, 300, 300, 364, 405, 422, 447, 461, 498, 511, 521, 606, 650, 1107, 1145], "ζ = 1/4*": [31, 106, 117, 213, 226, 226, 246, 260, 289, 291, 297, 299, 417, 422, 448, 455, 461, 480, 500, 524, 598, 648, 1082, 1107], "ζ = 1/2": [-137, 198, 200, 237, 248, 250, 265, 265, 271, 286, 315, 330, 432, 441, 458, 468, 470, 481, 500, 521, 584, 651, 1056, 1074], "ζ = 3/4*": [-34, 147, 168, 199, 217, 223, 251, 255, 282, 284, 291, 301, 422, 437, 438, 447, 448, 481, 504, 520, 581, 660, 1088, 1088], "ζ = 1": [103, 107, 150, 151, 184, 208, 208, 227, 245, 295, 302, 306, 356, 415, 434, 441, 453, 513, 515, 522, 582, 667, 1103, 1118]}, "(0, ζ, 0)": {"ζ = 0": [0, 0, 0, 188, 199, 208, 226, 237, 286, 295, 300, 300, 364, 405, 422, 447, 461, 498, 511, 521, 606, 650, 1107, 1145], "ζ = 1/4*": [92, 98, 152, 196, 205, 209, 229, 230, 259, 278, 308, 326, 380, 407, 441, 467, 472, 504, 505, 516, 629, 643, 1090, 1113], "ζ = 1/2": [154, 168, 183, 202, 204, 214, 215, 227, 250, 277, 304, 315, 398, 406, 478, 483, 488, 491, 505, 506, 641, 647, 1076, 1077], "ζ = 3/4*": [132, 132, 153, 177, 202, 219, 225, 235, 237, 282, 294, 318, 375, 406, 448, 463, 471, 503, 507, 510, 620, 657, 1089, 1100], "ζ = 1": [103, 107, 150, 151, 184, 208, 208, 227, 245, 295, 302, 306, 356, 415, 434, 441, 453, 513, 515, 522, 582, 667, 1103, 1118]}, "(0, 0, ζ)": {"ζ = 0": [0, 0, 0, 188, 199, 208, 226, 237, 286, 295, 300, 300, 364, 405, 422, 447, 461, 498, 511, 521, 606, 650, 1107, 1145], "ζ = 1/4*": [32, 35, 58, 184, 193, 208, 228, 238, 278, 296, 300, 301, 363, 407, 424, 447, 459, 500, 512, 521, 601, 654, 1107, 1141], "ζ = 1/2": [63, 67, 110, 174, 178, 209, 228, 242, 260, 296, 300, 303, 360, 411, 427, 445, 457, 504, 514, 522, 592, 660, 1105, 1132], "ζ = 3/4*": [89, 94, 155, 160, 161, 208, 227, 233, 244, 295, 301, 305, 357, 414, 432, 442, 454, 510, 515, 522, 585, 665, 1104, 1122], "ζ = 1": [103, 107, 150, 151, 184, 208, 208, 227, 245, 295, 302, 306, 356, 415, 434, 441, 453, 513, 515, 522, 582, 667, 1103, 1118]}}, "density_of_states": {"bin_width_cm-1": 100, "percent_of_modes": [2, 11, 29, 8, 23, 10, 7, 0, 0, 0, 7, 1], "percent_imaginary": 0.9}, "mean_frequency_cm-1": null, "zero_point_energy_meV_per_atom": null, "vibrational_entropy_J_per_K_mol_atoms": null, "isochoric_heat_capacity_J_per_K_mol_atoms": null}, "structure": {"cell": {"a": 3.311, "b": 4.495, "c": 12.366}, "sites": [["Sc", "2a", 0, 0, 0], ["Sc", "4j", 0.5, 0, 0.3105], ["Ru", "2c", 0.5, 0.5, 0], ["C", "8l", 0, 0.3416, 0.3705]], "relaxed_in": "r²SCAN", "starting_structure": "a measured one from the Crystallography Open Database"}, "ground_state": {"method": "r²SCAN", "program": "our DFT code", "energy_above_hull_meV_per_atom": 0, "magnetic_order": "none"}, "notes_on_the_results": {"notes": ["The imaginary modes weren't calculated again with more k-points, although too few can make one where the bands are steep.", "There are imaginary modes at 2 of the 12 wavevectors that were calculated. The lowest calculated mode is 137i cm⁻¹ at q = (1/2, 0, 1/2). It has 99% of its kinetic energy on Ru, and moves the atoms mostly along a. Ru moves furthest. So the crystal, as calculated, would distort at 0 K, unless zero-point motion prevents it. Heat can make such a structure stable, which harmonic phonons can't show.", "The sums over the modes don't count as values, since they need every mode to be real. With every imaginary mode, which is 0.9% of all, taken as a real one of the same size, the sums over the zone give a mean frequency of 411 cm⁻¹, a zero-point energy of 76.5 meV per atom, and at 298 K an entropy of 16.4 and a heat capacity of 18.1 J/(K·mol of atoms). The lowest gap in the spectrum runs from 334 to 356 cm⁻¹."]}, "run_times": {"this_property": ["Our DFT code, r²SCAN single point (8 atoms, 960 k-points): 15 s on 4 vCPUs (AMD EPYC).", "Our DFT code, r²SCAN single point, 79 runs: from 15 s (8 atoms, 960 k-points) to 1.8 min (32 atoms, 240 k-points) on 16 vCPUs (AMD EPYC), summing to 76 min.", "phonopy, phonon spectrum and thermal properties from given force constants (8 atoms): 3 s on 4 vCPUs (AMD EPYC).", "phonopy, phonon density of states from given force constants (8 atoms): 3 s on 4 vCPUs (AMD EPYC).", "phonopy, phonon dispersion from given force constants (8 atoms): 2 s on 4 vCPUs (AMD EPYC).", "Together these used 20 vCPU-hours."]}}